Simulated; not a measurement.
{"material": "amorphous La₅₄Si₂₈Ta₁₈ oxide", "family": "amorphous high-κ oxides", "design": {"base": "La", "second": "Si", "second_percent": 28, "third": "Ta", "third_percent": 18, "fourth": null, "fourth_percent": 0, "nitrogen": 0}, "nominal_atomic_percent": {"La": 19.15, "O": 64.54, "Si": 9.93, "Ta": 6.38}, "method": "One cell of this glass, which learned potentials quenched from the melt and DFT then relaxed. One cell's values scatter about the glass's. Springs kept the hot anions from pairing. So fast a quench leaves more disorder than a real glass has, and the composition may really crystallise or unmix. VASP then calculated the cells in r²SCAN+rVV10 at one k-point, without spin. A cell counts as relaxed if no force is over 0.15 eV/Å. A learned potential proposes how the ions follow a strain or a field, and directions in which it slides are pinned. That can leave one cell's modulus a fifth too high. The moduli are Voigt's averages, an upper bound. Neighbours are counted within 1.32 times the cation's usual distance to its three nearest anions, and their means are over the cations. The mean bond length averages each kind of bond's median. The formation energy is from the elements' crystals and molecules, whose runs had their own cutoff and k-meshes, with no correction. The electrons' responses are plain r²SCAN's. The spectrum is of independent electrons on a finer mesh, with the empty bands raised by HSE06's shift. Tauc's line is fitted where α is 30,000 to 200,000 per cm, and no gap is given where it ends well below the cells' lowest transitions. The index is at 633 nm, from ε∞ in a finite field, with that spectrum's dispersion.", "check_against_measurements": {"summary": "Against measurements on dense films and bulk glasses of oxides and oxynitrides, this method's mean error, and its root-mean-square error in a change, were: density 1% low and 5% (45 cases); Young's modulus 18% low and 21% (29 cases); index 1% high and 3% (34 cases); dielectric constant κ 3% low and 37% (76 cases); Tauc gap 13% low and 23% (31 cases, and 1 with no value). Over amorphous materials of all sorts, they were 1% high and 2% for 50 bond lengths, and 1% high and 13% for 53 coordination numbers. No formation energy or thermal conductivity was compared.", "properties": {"density": {"bar": "met", "least_change_taken_as_resolved": "12%"}, "Young's modulus": {"bar": "missed, with an error in a change of 21% (23% among films), against a bar of 11% and 64% for predicting no change", "least_change_taken_as_resolved": "26%"}, "refractive index": {"bar": "missed, with an error in a change of 4.1% among films, against a bar of 3.5% and 19% for predicting no change", "least_change_taken_as_resolved": "7%"}, "dielectric constant κ": {"bar": "missed, with an error in a change of 37% (45% among films), against a bar of 15% and 90% for predicting no change", "least_change_taken_as_resolved": "57%"}, "Tauc gap": {"bar": "missed, with an error in a change of 23%, against a bar of 9% and 39% for predicting no change", "least_change_taken_as_resolved": "26%"}, "mean bond length": {"bar": "missed, with an error in a change of 2.7% among films, against a bar of 2% and 22% for predicting no change", "least_change_taken_as_resolved": "4%"}, "mean coordination number": {"bar": "missed, with an error in a change of 13% (15% among films), against a bar of 10% and 69% for predicting no change", "least_change_taken_as_resolved": "17%"}}}, "known_limit": "In the comparison with measurements, five of nine films with much La or Zr had a calculated κ of 1.6 to 1.8 times the measured one, though two of LaLuO₃ had a third too little. So a rise in κ that comes from adding either may not be real.", "atoms_in_the_cell": {"La": 19, "O": 66, "Si": 10, "Ta": 7}, "density_g_per_cm3": 5.741, "youngs_modulus_gpa": 83.369, "mean_coordination": 5.889, "mean_bond_length_angstrom": 2.233, "formation_energy_ev_per_atom": -3.481, "static_dielectric_constant": 14.056, "refractive_index": 1.905, "tauc_gap_ev": 5.718, "bulk_modulus_gpa": 82.97, "shear_modulus_gpa": 31.282, "electronic_dielectric_constant": 3.536, "hse06_gap_between_levels_at_gamma_ev": 5.506, "failures": [], "structure_from_the_learned_potential": {"cubic_cell_side_angstrom": 11.508, "positions_angstrom": {"La": [[6.652, 0.875, 8.675], [2.192, 8.131, 6.896], [5.153, 6.659, 4.798], [7.336, 9.296, 6.714], [11.465, 4.244, 7.473], [8.877, 1.696, 5.897], [8.528, 7.023, 1.538], [2.782, 3.814, 1.494], [5.77, 4.429, 10.344], [10.835, 8.617, 4.014], [0.502, 1.294, 11.441], [3.281, 2.181, 5.511], [10.055, 7.243, 9.118], [3.425, 10.856, 8.975], [5.926, 9.678, 1.472], [6.019, 2.33, 2.96], [10.33, 4.027, 3.015], [2.751, 0.004, 2.676], [3.174, 7.192, 10.617]], "O": [[6.07, 7.258, 2.333], [10.033, 5.23, 0.787], [9.985, 2.816, 11.077], [0.784, 7.136, 5.108], [0.577, 7.613, 10.518], [9.892, 0.568, 1.014], [4.308, 5.67, 0.792], [4.878, 8.989, 11.043], [1.132, 5.031, 2.713], [9.634, 5.966, 6.892], [10.792, 0.223, 9.564], [6.692, 5.129, 6.06], [2.788, 1.552, 0.405], [9.44, 9.858, 8.458], [1.581, 5.926, 7.836], [3.584, 2.412, 3.176], [0.739, 3.814, 0.043], [2.989, 7.02, 3.585], [7.519, 8.446, 11.418], [4.982, 2.864, 0.586], [10.21, 9.494, 10.854], [5.737, 2.751, 5.278], [5.476, 6.711, 9.768], [9.503, 6.304, 3.785], [2.903, 10.308, 6.582], [4.961, 3.816, 7.573], [0.249, 4.445, 5.127], [9.678, 9.485, 5.883], [8.235, 2.872, 1.744], [1.488, 9.297, 3.369], [7.862, 0.016, 6.969], [7.421, 0.379, 1.315], [7.451, 7.355, 5.192], [5.194, 9.331, 5.685], [10.67, 8.201, 1.709], [3.125, 4.785, 5.199], [1.971, 7.901, 1.218], [2.789, 8.733, 9.009], [5.513, 4.806, 3.006], [4.036, 6.546, 6.942], [8.338, 0.018, 10.291], [10.602, 4.995, 9.681], [7.796, 7.733, 8.66], [4.815, 0.371, 1.452], [6.055, 9.827, 8.751], [7.934, 0.703, 3.892], [4.224, 0.079, 4.563], [0.682, 1.62, 2.29], [8.374, 9.546, 2.626], [6.894, 5.412, 0.715], [7.254, 2.495, 10.472], [4.796, 0.845, 10.279], [1.207, 10.479, 0.385], [1.402, 0.783, 4.605], [7.395, 2.888, 7.377], [10.677, 11.153, 3.429], [10.825, 1.995, 7.598], [3.495, 4.923, 9.582], [4.831, 0.28, 7.094], [3.875, 9.29, 2.456], [11.442, 11.055, 7.107], [2.195, 3.402, 7.312], [11.396, 8.453, 7.61], [1.563, 0.9, 8.847], [8.712, 3.987, 4.813], [10.535, 2.065, 4.262]], "Si": [[2.6, 8.331, 2.687], [9.614, 10.653, 9.898], [6.226, 3.636, 6.546], [0.101, 1.026, 3.7], [4.403, 1.375, 0.233], [10.745, 4.313, 11.151], [5.653, 5.79, 1.719], [0.113, 0.742, 8.207], [10.527, 9.736, 7.209], [4.344, 10.707, 5.923]], "Ta": [[8.429, 1.798, 0.248], [6.4, 8.326, 9.889], [8.528, 5.787, 5.419], [0.339, 8.819, 0.383], [8.859, 11.323, 2.551], [3.24, 4.952, 7.724], [1.583, 5.566, 4.441]]}}, "structure_relaxed_by_dft": {"cubic_cell_side_angstrom": 11.489, "positions_angstrom": {"La": [[6.643, 0.853, 8.664], [2.245, 8.101, 6.869], [5.15, 6.602, 4.785], [7.296, 9.26, 6.716], [11.442, 4.279, 7.432], [8.873, 1.676, 5.893], [8.531, 7.025, 1.529], [2.775, 3.808, 1.467], [5.764, 4.406, 10.318], [10.827, 8.606, 4.01], [0.5, 1.291, 11.418], [3.279, 2.182, 5.492], [10.091, 7.259, 9.081], [3.375, 10.847, 8.964], [5.931, 9.661, 1.462], [6.028, 2.333, 2.952], [10.318, 4.026, 3.009], [2.757, 0.011, 2.659], [3.156, 7.148, 10.59]], "O": [[6.068, 7.252, 2.338], [10.01, 5.236, 0.761], [9.972, 2.812, 11.049], [0.794, 7.134, 5.103], [0.59, 7.577, 10.507], [9.883, 0.571, 1.023], [4.286, 5.667, 0.81], [4.854, 8.93, 11.044], [1.133, 5.038, 2.675], [9.632, 5.984, 6.872], [10.744, 0.226, 9.547], [6.687, 5.104, 6.067], [2.787, 1.545, 0.395], [9.412, 9.828, 8.441], [1.598, 5.933, 7.91], [3.581, 2.407, 3.158], [0.749, 3.82, 0.02], [2.999, 7.027, 3.597], [7.5, 8.434, 11.403], [4.988, 2.864, 0.585], [10.21, 9.458, 10.841], [5.734, 2.725, 5.284], [5.441, 6.675, 9.704], [9.47, 6.303, 3.762], [2.826, 10.317, 6.577], [4.957, 3.786, 7.591], [0.252, 4.454, 5.097], [9.632, 9.428, 5.865], [8.229, 2.886, 1.738], [1.489, 9.295, 3.346], [7.842, 11.485, 6.946], [7.4, 0.395, 1.337], [7.405, 7.343, 5.187], [5.103, 9.26, 5.733], [10.683, 8.172, 1.712], [3.13, 4.764, 5.157], [2.017, 7.887, 1.209], [2.801, 8.708, 8.982], [5.538, 4.794, 2.997], [4.034, 6.474, 6.937], [8.304, 11.48, 10.301], [10.584, 5.001, 9.64], [7.8, 7.706, 8.67], [4.82, 0.361, 1.433], [6.039, 9.802, 8.745], [7.95, 0.73, 3.893], [4.219, 0.055, 4.554], [0.678, 1.639, 2.281], [8.365, 9.512, 2.622], [6.883, 5.423, 0.68], [7.233, 2.483, 10.445], [4.781, 0.852, 10.24], [1.22, 10.477, 0.389], [1.427, 0.803, 4.595], [7.396, 2.864, 7.388], [10.666, 11.148, 3.45], [10.769, 2.068, 7.633], [3.482, 4.833, 9.634], [4.796, 0.259, 7.099], [3.903, 9.294, 2.483], [11.304, 11.135, 7.036], [2.172, 3.408, 7.277], [11.436, 8.517, 7.584], [1.53, 0.905, 8.815], [8.697, 3.975, 4.809], [10.539, 2.085, 4.28]], "Si": [[2.623, 8.334, 2.682], [9.585, 10.613, 9.893], [6.224, 3.61, 6.557], [0.112, 1.04, 3.701], [4.404, 1.374, 0.222], [10.729, 4.315, 11.111], [5.655, 5.788, 1.707], [0.063, 0.779, 8.194], [10.49, 9.748, 7.178], [4.291, 10.673, 5.925]], "Ta": [[8.416, 1.796, 0.243], [6.374, 8.29, 9.877], [8.507, 5.782, 5.407], [0.37, 8.799, 0.392], [8.852, 11.299, 2.547], [3.238, 4.914, 7.767], [1.601, 5.569, 4.405]]}}, "run_times": ["melt and quench on the learned potential PET-MAD-S 1.6 (with VASP's single points, to correct its pressure), 6 runs (96 to 102 atoms): 4,219 to 5,852 s each on 4 vCPUs (Intel Xeon).", "r²SCAN+rVV10 relaxation in VASP, 6 runs (96 to 102 atoms): 392 to 2,679 s each on 16 vCPUs (AMD EPYC, Intel Xeon).", "r²SCAN response to a field in VASP, 4 runs (101 to 102 atoms): 1,836 to 4,658 s each on 16 vCPUs (AMD EPYC, Intel Xeon).", "r²SCAN+rVV10 force constants in VASP, 4 runs (101 to 102 atoms): 759 to 1,342 s each on 16 vCPUs (AMD EPYC).", "r²SCAN+rVV10 elastic constants in VASP, 6 runs (96 to 102 atoms): 1,430 to 4,314 s each on 16 vCPUs (AMD EPYC, Intel Xeon).", "HSE06 levels in VASP, 4 runs (101 to 102 atoms): 281 to 491 s each on 16 vCPUs (AMD EPYC, Intel Xeon).", "r²SCAN optical spectrum in VASP, 4 runs (101 to 102 atoms): 1,002 to 1,292 s each on 16 vCPUs (AMD EPYC, Intel Xeon)."]}